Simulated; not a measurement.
{"series": "A free film of a compound in the phase tetragonal (P4₂/nmc) with (101) faces, 2 layers of cations thick, at its crystal's own lattice, with 4 × (H2O taken up) on each face of the cell", "what_changes": "the compound", "about": "These values are gathered from the members' own records, and the series may have further members that aren't given here. A pair of members is compared in the methods that have both. The methods disagree on it if two put it in opposite orders, each by more than any stated margin, and it's otherwise too close to tell if one is within that margin. Signs are counted likewise. A percentage is null where the mean size is within the margin. Agreement between methods doesn't show that they're right.", "quantities": [{"quantity": "the mean surface energy of its two faces, against free H2O at 0 K, in J/m²", "methods_and_checks": ["Single points, in VASP unless another code is named, on r²SCAN+rVV10 structures that the learned potential PET-MAD searched, at 0 K with static nuclei. One-shot HSE06 is HSE06's energy and levels on r²SCAN+rVV10's orbitals, without self-consistency. r²SCAN+rVV10's adsorption energies of water, with no vibrations, against 10 heats measured on oxides' powders: 39% off on average (our mark is 25%), and 10 are too large in size; the changes between them are 59% off (mark 50%), and 26 of 33 go the right way. This missed our marks. r²SCAN+rVV10's adsorption energies of water and ammonia, with no vibrations, against 6 from thermal desorption off single faces of TiO2 and MgO: 24% off on average (our mark is 25%), and 5 are too large in size; the changes between them are 40% off (mark 50%), and 6 of 6 go the right way. This met our marks. r²SCAN+rVV10's surface energies with water, against 7 measured on powders: 62% off on average (our mark is 25%), and 0 are too large in size; the changes between them are 92% off (mark 50%), and 13 of 17 go the right way. This missed our marks. A search with twice the effort, from another seed, found a lower form, by over 0.02 J/m², in 3 of 34 films with an ending or moved ions that keep their phase. The largest gain was 0.09 J/m², or 8% of their mean surface energy. The records give the forms so found, but a film with no such start may have missed as much."], "members": [{"member": "HfO2", "note": "A film that we count as having left this phase is 0.05 J/m² lower in r²SCAN+rVV10.", "r²SCAN+rVV10": -0.32, "r²SCAN": -0.352, "PBEsol": -0.37, "LDA": -0.684, "one-shot HSE06": -0.211, "HSE06": -0.217}, {"member": "ZrO2", "r²SCAN+rVV10": -0.329, "r²SCAN": -0.352, "PBEsol": -0.363, "LDA": -0.666, "one-shot HSE06": -0.209, "HSE06": -0.213}, {"member": "Hf0.5Zr0.5O2", "note": "A film that we count as having left this phase is 0.03 J/m² lower in r²SCAN+rVV10.", "r²SCAN+rVV10": -0.326, "r²SCAN": -0.354, "PBEsol": -0.366, "LDA": -0.673, "one-shot HSE06": -0.213, "HSE06": -0.218}], "agreement": {"margin": 0.02, "all methods": {"on_each_member's_sign": {"agree": 3, "disagree": 0}, "on_each_pair's_order": {"agree": 0, "disagree": 0, "too_close_to_tell": 3}}, "r²SCAN against r²SCAN+rVV10": {"on_each_member's_sign": {"agree": 3, "disagree": 0}, "on_each_pair's_order": {"agree": 0, "disagree": 0, "too_close_to_tell": 3}, "mean_difference": -0.0277, "mean_absolute_difference_as_percent_of_the_mean_size": 8.5, "mean_absolute_difference_in_changes_between_members_as_percent_of_their_mean_size": null}, "PBEsol against r²SCAN+rVV10": {"on_each_member's_sign": {"agree": 3, "disagree": 0}, "on_each_pair's_order": {"agree": 0, "disagree": 0, "too_close_to_tell": 3}, "mean_difference": -0.0413, "mean_absolute_difference_as_percent_of_the_mean_size": 12.7, "mean_absolute_difference_in_changes_between_members_as_percent_of_their_mean_size": null}, "LDA against r²SCAN+rVV10": {"on_each_member's_sign": {"agree": 3, "disagree": 0}, "on_each_pair's_order": {"agree": 0, "disagree": 0, "too_close_to_tell": 3}, "mean_difference": -0.349, "mean_absolute_difference_as_percent_of_the_mean_size": 107.5, "mean_absolute_difference_in_changes_between_members_as_percent_of_their_mean_size": null}, "one-shot HSE06 against r²SCAN+rVV10": {"on_each_member's_sign": {"agree": 3, "disagree": 0}, "on_each_pair's_order": {"agree": 0, "disagree": 0, "too_close_to_tell": 3}, "mean_difference": 0.114, "mean_absolute_difference_as_percent_of_the_mean_size": 35.1, "mean_absolute_difference_in_changes_between_members_as_percent_of_their_mean_size": null}, "HSE06 against r²SCAN+rVV10": {"on_each_member's_sign": {"agree": 3, "disagree": 0}, "on_each_pair's_order": {"agree": 0, "disagree": 0, "too_close_to_tell": 3}, "mean_difference": 0.109, "mean_absolute_difference_as_percent_of_the_mean_size": 33.5, "mean_absolute_difference_in_changes_between_members_as_percent_of_their_mean_size": null}}}, {"quantity": "the film's energy over the compound's usual crystal, against free H2O at 0 K, in meV per cation", "methods_and_checks": ["Single points, in VASP unless another code is named, on r²SCAN+rVV10 structures that the learned potential PET-MAD searched, at 0 K with static nuclei. One-shot HSE06 is HSE06's energy and levels on r²SCAN+rVV10's orbitals, without self-consistency. r²SCAN+rVV10's adsorption energies of water, with no vibrations, against 10 heats measured on oxides' powders: 39% off on average (our mark is 25%), and 10 are too large in size; the changes between them are 59% off (mark 50%), and 26 of 33 go the right way. This missed our marks. r²SCAN+rVV10's adsorption energies of water and ammonia, with no vibrations, against 6 from thermal desorption off single faces of TiO2 and MgO: 24% off on average (our mark is 25%), and 5 are too large in size; the changes between them are 40% off (mark 50%), and 6 of 6 go the right way. This met our marks. r²SCAN+rVV10's surface energies with water, against 7 measured on powders: 62% off on average (our mark is 25%), and 0 are too large in size; the changes between them are 92% off (mark 50%), and 13 of 17 go the right way. This missed our marks. A search with twice the effort, from another seed, found a lower form, by over 0.02 J/m², in 3 of 34 films with an ending or moved ions that keep their phase. The largest gain was 0.09 J/m², or 8% of their mean surface energy. The records give the forms so found, but a film with no such start may have missed as much."], "members": [{"member": "HfO2", "note": "A film that we count as having left this phase is 0.05 J/m² lower in r²SCAN+rVV10.", "r²SCAN+rVV10": -95.4, "r²SCAN": -97.7, "PBEsol": -123.2, "LDA": -362.3, "one-shot HSE06": 8.0, "HSE06": 3.1}, {"member": "ZrO2", "r²SCAN+rVV10": -172.3, "r²SCAN": -170.1, "PBEsol": -178.6, "LDA": -418.2, "one-shot HSE06": -51.5, "HSE06": -55.8}, {"member": "Hf0.5Zr0.5O2", "note": "A film that we count as having left this phase is 0.03 J/m² lower in r²SCAN+rVV10.", "r²SCAN+rVV10": -134.6, "r²SCAN": -135.2, "PBEsol": -151.1, "LDA": -388.6, "one-shot HSE06": -23.9, "HSE06": -28.6}], "agreement": {"margin": 3.0, "all methods": {"on_each_member's_sign": {"agree": 2, "disagree": 1}, "on_each_pair's_order": {"agree": 3, "disagree": 0}}, "r²SCAN against r²SCAN+rVV10": {"on_each_member's_sign": {"agree": 3, "disagree": 0}, "on_each_pair's_order": {"agree": 3, "disagree": 0}, "mean_difference": -0.233, "mean_absolute_difference_as_percent_of_the_mean_size": 1.3, "mean_absolute_difference_in_changes_between_members_as_percent_of_their_mean_size": 5.9}, "PBEsol against r²SCAN+rVV10": {"on_each_member's_sign": {"agree": 3, "disagree": 0}, "on_each_pair's_order": {"agree": 3, "disagree": 0}, "mean_difference": -16.9, "mean_absolute_difference_as_percent_of_the_mean_size": 12.6, "mean_absolute_difference_in_changes_between_members_as_percent_of_their_mean_size": 28.0}, "LDA against r²SCAN+rVV10": {"on_each_member's_sign": {"agree": 3, "disagree": 0}, "on_each_pair's_order": {"agree": 3, "disagree": 0}, "mean_difference": -256.0, "mean_absolute_difference_as_percent_of_the_mean_size": 190.6, "mean_absolute_difference_in_changes_between_members_as_percent_of_their_mean_size": 27.3}, "one-shot HSE06 against r²SCAN+rVV10": {"on_each_member's_sign": {"agree": 2, "disagree": 1}, "on_each_pair's_order": {"agree": 3, "disagree": 0}, "mean_difference": 112.0, "mean_absolute_difference_as_percent_of_the_mean_size": 83.2, "mean_absolute_difference_in_changes_between_members_as_percent_of_their_mean_size": 22.6}, "HSE06 against r²SCAN+rVV10": {"on_each_member's_sign": {"agree": 2, "disagree": 1}, "on_each_pair's_order": {"agree": 3, "disagree": 0}, "mean_difference": 107.0, "mean_absolute_difference_as_percent_of_the_mean_size": 79.8, "mean_absolute_difference_in_changes_between_members_as_percent_of_their_mean_size": 23.4}}}, {"quantity": "the film's gap, in eV", "methods_and_checks": ["Single points, in VASP unless another code is named, on r²SCAN+rVV10 structures that the learned potential PET-MAD searched, at 0 K with static nuclei. One-shot HSE06 is HSE06's energy and levels on r²SCAN+rVV10's orbitals, without self-consistency. The crystals' ionisation energies in HSE06, one-shot or self-consistent, against 9 from photoemission on oxides and GaN: 7% off on average (our mark is 10%), and 3 are too large in size; the changes between them are 71% off (mark 50%), and 24 of 27 go the right way. This missed our marks. A search with twice the effort, from another seed, found a lower form, by over 0.02 J/m², in 3 of 34 films with an ending or moved ions that keep their phase. The largest gain was 0.09 J/m², or 8% of their mean surface energy. The records give the forms so found, but a film with no such start may have missed as much. With hydrogen on the faces, the levels depend on which of several nearly tied arrangements is lowest. In 33 of our first 94 watered films with several forms, those within 0.1 eV of each other differed by over 0.5 eV in the vacuum's step, and by up to 1.9 eV, or 30% of an ionisation energy. One-shot gaps are wider than self-consistent ones by 10% in TiO2, 32% in CeO2, and within 5% of them in our other compounds that had both."], "members": [{"member": "HfO2", "note": "A film that we count as having left this phase is 0.05 J/m² lower in r²SCAN+rVV10.", "r²SCAN+rVV10": 4.91, "one-shot HSE06": 5.69, "HSE06": 5.64}, {"member": "ZrO2", "r²SCAN+rVV10": 4.95, "one-shot HSE06": 5.87, "HSE06": 5.78}, {"member": "Hf0.5Zr0.5O2", "note": "A film that we count as having left this phase is 0.03 J/m² lower in r²SCAN+rVV10.", "r²SCAN+rVV10": 4.97, "one-shot HSE06": 5.76, "HSE06": 5.7}], "agreement": {"margin": 0.05, "all methods": {"on_each_member's_sign": {"agree": 3, "disagree": 0}, "on_each_pair's_order": {"agree": 1, "disagree": 0, "too_close_to_tell": 2}}, "one-shot HSE06 against r²SCAN+rVV10": {"on_each_member's_sign": {"agree": 3, "disagree": 0}, "on_each_pair's_order": {"agree": 1, "disagree": 0, "too_close_to_tell": 2}, "mean_difference": 0.83, "mean_absolute_difference_as_percent_of_the_mean_size": 16.8, "mean_absolute_difference_in_changes_between_members_as_percent_of_their_mean_size": null}, "HSE06 against r²SCAN+rVV10": {"on_each_member's_sign": {"agree": 3, "disagree": 0}, "on_each_pair's_order": {"agree": 1, "disagree": 0, "too_close_to_tell": 2}, "mean_difference": 0.763, "mean_absolute_difference_as_percent_of_the_mean_size": 15.4, "mean_absolute_difference_in_changes_between_members_as_percent_of_their_mean_size": null}}}, {"quantity": "the crystal's ionisation energy through the film's faces, as their mean, in eV", "methods_and_checks": ["Single points, in VASP unless another code is named, on r²SCAN+rVV10 structures that the learned potential PET-MAD searched, at 0 K with static nuclei. One-shot HSE06 is HSE06's energy and levels on r²SCAN+rVV10's orbitals, without self-consistency. The crystals' ionisation energies in HSE06, one-shot or self-consistent, against 9 from photoemission on oxides and GaN: 7% off on average (our mark is 10%), and 3 are too large in size; the changes between them are 71% off (mark 50%), and 24 of 27 go the right way. This missed our marks. A search with twice the effort, from another seed, found a lower form, by over 0.02 J/m², in 3 of 34 films with an ending or moved ions that keep their phase. The largest gain was 0.09 J/m², or 8% of their mean surface energy. The records give the forms so found, but a film with no such start may have missed as much. With hydrogen on the faces, the levels depend on which of several nearly tied arrangements is lowest. In 33 of our first 94 watered films with several forms, those within 0.1 eV of each other differed by over 0.5 eV in the vacuum's step, and by up to 1.9 eV, or 30% of an ionisation energy. One-shot gaps are wider than self-consistent ones by 10% in TiO2, 32% in CeO2, and within 5% of them in our other compounds that had both."], "members": [{"member": "HfO2", "note": "A film that we count as having left this phase is 0.05 J/m² lower in r²SCAN+rVV10.", "r²SCAN+rVV10": 5.88, "one-shot HSE06": 6.59, "HSE06": 6.6}, {"member": "ZrO2", "r²SCAN+rVV10": 6.02, "one-shot HSE06": 6.73, "HSE06": 6.73}, {"member": "Hf0.5Zr0.5O2", "note": "A film that we count as having left this phase is 0.03 J/m² lower in r²SCAN+rVV10.", "r²SCAN+rVV10": 5.97, "one-shot HSE06": 6.67, "HSE06": 6.67}], "agreement": {"margin": 0.05, "all methods": {"on_each_member's_sign": {"agree": 3, "disagree": 0}, "on_each_pair's_order": {"agree": 2, "disagree": 0, "too_close_to_tell": 1}}, "one-shot HSE06 against r²SCAN+rVV10": {"on_each_member's_sign": {"agree": 3, "disagree": 0}, "on_each_pair's_order": {"agree": 2, "disagree": 0, "too_close_to_tell": 1}, "mean_difference": 0.707, "mean_absolute_difference_as_percent_of_the_mean_size": 11.9, "mean_absolute_difference_in_changes_between_members_as_percent_of_their_mean_size": 7.1}, "HSE06 against r²SCAN+rVV10": {"on_each_member's_sign": {"agree": 3, "disagree": 0}, "on_each_pair's_order": {"agree": 2, "disagree": 0, "too_close_to_tell": 1}, "mean_difference": 0.71, "mean_absolute_difference_as_percent_of_the_mean_size": 11.9, "mean_absolute_difference_in_changes_between_members_as_percent_of_their_mean_size": 14.3}}}, {"quantity": "the energy of the change from the bare film, against free H2O at 0 K, in eV for each (H2O taken up)", "methods_and_checks": ["Single points, in VASP unless another code is named, on r²SCAN+rVV10 structures that the learned potential PET-MAD searched, at 0 K with static nuclei. One-shot HSE06 is HSE06's energy and levels on r²SCAN+rVV10's orbitals, without self-consistency. r²SCAN+rVV10's adsorption energies of water, with no vibrations, against 10 heats measured on oxides' powders: 39% off on average (our mark is 25%), and 10 are too large in size; the changes between them are 59% off (mark 50%), and 26 of 33 go the right way. This missed our marks. r²SCAN+rVV10's adsorption energies of water and ammonia, with no vibrations, against 6 from thermal desorption off single faces of TiO2 and MgO: 24% off on average (our mark is 25%), and 5 are too large in size; the changes between them are 40% off (mark 50%), and 6 of 6 go the right way. This met our marks. r²SCAN+rVV10's surface energies with water, against 7 measured on powders: 62% off on average (our mark is 25%), and 0 are too large in size; the changes between them are 92% off (mark 50%), and 13 of 17 go the right way. This missed our marks. A search with twice the effort, from another seed, found a lower form, by over 0.02 J/m², in 3 of 34 films with an ending or moved ions that keep their phase. The largest gain was 0.09 J/m², or 8% of their mean surface energy. The records give the forms so found, but a film with no such start may have missed as much."], "members": [{"member": "HfO2", "note": "A film that we count as having left this phase is 0.05 J/m² lower in r²SCAN+rVV10.", "r²SCAN+rVV10": -1.254, "r²SCAN": -1.116, "PBEsol": -1.08, "LDA": -1.463, "one-shot HSE06": -0.943, "HSE06": -0.945}, {"member": "ZrO2", "r²SCAN+rVV10": -1.222, "r²SCAN": -1.088, "PBEsol": -1.066, "LDA": -1.44, "one-shot HSE06": -0.934, "HSE06": -0.936}, {"member": "Hf0.5Zr0.5O2", "note": "A film that we count as having left this phase is 0.03 J/m² lower in r²SCAN+rVV10.", "r²SCAN+rVV10": -1.238, "r²SCAN": -1.103, "PBEsol": -1.073, "LDA": -1.449, "one-shot HSE06": -0.94, "HSE06": -0.942}], "agreement": {"margin": 0.03, "all methods": {"on_each_member's_sign": {"agree": 3, "disagree": 0}, "on_each_pair's_order": {"agree": 0, "disagree": 0, "too_close_to_tell": 3}}, "r²SCAN against r²SCAN+rVV10": {"on_each_member's_sign": {"agree": 3, "disagree": 0}, "on_each_pair's_order": {"agree": 0, "disagree": 0, "too_close_to_tell": 3}, "mean_difference": 0.136, "mean_absolute_difference_as_percent_of_the_mean_size": 11.0, "mean_absolute_difference_in_changes_between_members_as_percent_of_their_mean_size": null}, "PBEsol against r²SCAN+rVV10": {"on_each_member's_sign": {"agree": 3, "disagree": 0}, "on_each_pair's_order": {"agree": 0, "disagree": 0, "too_close_to_tell": 3}, "mean_difference": 0.165, "mean_absolute_difference_as_percent_of_the_mean_size": 13.3, "mean_absolute_difference_in_changes_between_members_as_percent_of_their_mean_size": null}, "LDA against r²SCAN+rVV10": {"on_each_member's_sign": {"agree": 3, "disagree": 0}, "on_each_pair's_order": {"agree": 0, "disagree": 0, "too_close_to_tell": 3}, "mean_difference": -0.213, "mean_absolute_difference_as_percent_of_the_mean_size": 17.2, "mean_absolute_difference_in_changes_between_members_as_percent_of_their_mean_size": null}, "one-shot HSE06 against r²SCAN+rVV10": {"on_each_member's_sign": {"agree": 3, "disagree": 0}, "on_each_pair's_order": {"agree": 0, "disagree": 0, "too_close_to_tell": 3}, "mean_difference": 0.299, "mean_absolute_difference_as_percent_of_the_mean_size": 24.2, "mean_absolute_difference_in_changes_between_members_as_percent_of_their_mean_size": null}, "HSE06 against r²SCAN+rVV10": {"on_each_member's_sign": {"agree": 3, "disagree": 0}, "on_each_pair's_order": {"agree": 0, "disagree": 0, "too_close_to_tell": 3}, "mean_difference": 0.297, "mean_absolute_difference_as_percent_of_the_mean_size": 24.0, "mean_absolute_difference_in_changes_between_members_as_percent_of_their_mean_size": null}}}, {"quantity": "the mean surface stress, in N/m", "methods_and_checks": ["Single points, in VASP unless another code is named, on r²SCAN+rVV10 structures that the learned potential PET-MAD searched, at 0 K with static nuclei. One-shot HSE06 is HSE06's energy and levels on r²SCAN+rVV10's orbitals, without self-consistency. It hasn't been checked against measurements. A search with twice the effort, from another seed, found a lower form, by over 0.02 J/m², in 3 of 34 films with an ending or moved ions that keep their phase. The largest gain was 0.09 J/m², or 8% of their mean surface energy. The records give the forms so found, but a film with no such start may have missed as much."], "members": [{"member": "HfO2", "note": "A film that we count as having left this phase is 0.05 J/m² lower in r²SCAN+rVV10.", "r²SCAN+rVV10": 0.18}, {"member": "ZrO2", "r²SCAN+rVV10": 0.09}, {"member": "Hf0.5Zr0.5O2", "note": "A film that we count as having left this phase is 0.03 J/m² lower in r²SCAN+rVV10.", "r²SCAN+rVV10": 0.2}]}]}